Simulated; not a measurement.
{"formula": "MnCrVO4", "space_group": "Imma", "property": "effective masses", "method": {"name": "r²SCAN+U without spin–orbit coupling or phonons, as the bare bands' conductivity masses, averaged over each edge's carriers at 300 K", "program": "The DFT code and BoltzTraP2 26.3.1"}, "notes": ["A carrier's mass is the harmonic mean over directions.", "The distance to the next band is the least at one k-point, among the states within 0.1 eV of the edge.", "The masses are averaged over magnetic domains.", "A density-of-states mass is that of one band with both spins which would hold as many carriers.", "The moments are held in their order, which a real crystal may have lost at 300 K. Another order, even of nearly the same energy, can halve or double a heavy mass.", "These masses can depend strongly on the U, and with the same U two codes differed by a quarter in one of our tests. Real carriers in such a crystal may hop as small polarons, which are left out.", "Coordinates of k are in the reciprocal axes of the conventional cell.", "The remaining notes are on the crystal's structure and ground state.", "In our tests on oxides, the gap in r²SCAN with a U missed measured ones by 0.5 eV on average, and was about as often too wide as too narrow.", "r²SCAN+U can choose the wrong magnetic order, or give one to a crystal that really has none."], "caution": "Some of these results are doubtful; see the notes after them.", "values": {"electron_mass_mₑ": 6.2, "electron_masses_by_direction_mₑ": {"along b": 5.7, "along a": 6.3, "along c": 6.7}, "electron_density_of_states_mass_mₑ": 3.4, "effective_density_of_conduction_states_at_300_K_per_cm3": 1.5e+20, "conduction_bottom_at": "Γ", "distance_to_the_next_conduction_band_of_its_spin_eV": 0.19, "distance_to_the_conduction_bottom_of_the_other_spin_eV": 0.82, "hole_mass_mₑ": 5.2, "hole_masses_by_direction_mₑ": {"along c": 2.8, "along a": 8.8, "along b": 9.4}, "hole_density_of_states_mass_mₑ": 4.2, "effective_density_of_valence_states_at_300_K_per_cm3": 2.2e+20, "valence_top_at": "zone-boundary point k = (0, 0, 1)", "distance_to_the_next_valence_band_of_its_spin_eV": 0.08, "distance_to_the_valence_top_of_the_other_spin_eV": 0.68}, "structure": {"cell": {"a": 5.98, "b": 6.005, "c": 8.527}, "sites": [["Mn", "4e", 0, 0.25, 0.6256], ["Cr", "4a", 0, 0, 0], ["V", "4c", 0.25, 0.25, 0.25], ["O", "8h", 0, 0.0254, 0.235], ["O", "8i", 0.2211, 0.25, 0.0106]], "relaxed_in": "r²SCAN+U (U = 1.7 eV on Mn, 1 eV on Cr and 1 eV on V)", "starting_structure": "a guess, made by putting other elements into another crystal's structure, and relaxing or resizing it with learned potentials"}, "ground_state": {"method": "r²SCAN+U", "program": "dft", "energy_above_hull_meV_per_atom": 5, "magnetic_order": "ferrimagnetic", "kind_of_order_is_decided_in_this_method": false}, "notes_on_the_results": {"notes": ["The gap of these bands, 1.17 eV, is well under HSE06's, 2.64, but HSE06 can overstate the gaps of such compounds, so either may be the nearer.", "The remaining notes are on the crystal's structure and ground state.", "The magnetic order is undecided, since the lowest states are too close to rank with confidence."], "on_the_method": {"known_error": "We have no test on magnets or on bands as narrow as its electrons' and holes', whose masses depend strongly on the functional and the U, and whose real carriers often hop as small polarons."}}, "run_times": {"this_property": ["r²SCAN+U single point with band energies, 5 runs (14 atoms, 240 k-points, spin-polarised): from 19 s (bands at 18 k-points) to 55 s (bands at 320 k-points) on 16 vCPUs (AMD EPYC), summing to 3.4 min.", "BoltzTraP2, band interpolation and Boltzmann transport (14 atoms, 6 bands, 378 irreducible k-points): 10 s on 4 vCPUs (AMD EPYC).", "Together these used 55 vCPU-minutes."]}}